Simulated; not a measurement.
{"formula": "Sr2Zn4GaSi3", "space_group": "P-4m2", "property": "relaxed structure and formation energy", "method": {"name": "r²SCAN", "program": "dft", "known_error": "On alloys and other crystals with few anions or none in our tests, it missed measured formation enthalpies by 0.05 eV per atom and volumes by 1.5% on average. Its competing phases and elements may have used any of our builds. Put on one zero, their energies agreed within 0.13 meV per atom in nine of ten, but about one magnetic run in fifty ended in another state."}, "notes": ["A learned potential took the relaxation's first steps, and DFT finished it. No distortion of lower symmetry was looked for, except any that an order of spins or orbitals brings, so the crystal may be unstable against one.", "The hull is built from a list of measured and predicted phases of these elements, in the same method. Most of those were relaxed by a learned potential and then loosely by DFT, which in a few left the potential's cell as it was.", "The states at the Fermi level are averaged over about 0.1 eV.", "A label such as Zn1 counts that element's sites, in the structure's order.", "The formation energy is relative to fcc Sr (ferromagnetic in r²SCAN, unlike the real metal; the moments lower that metal by about 8 meV per Sr atom), hcp Zn, α-Ga and diamond Si.", "Our list of phases has no other structure of this formula, so none was compared."], "values": {"formation_energy_eV_per_atom": -0.363, "energy_above_hull_meV_per_atom": 19, "cohesive_energy_eV_per_atom": 2.99, "band_gap_eV": 0.0, "states_at_fermi_level_per_eV_per_atom": 0.23, "unenhanced_sommerfeld_coefficient_mJ_per_K2_per_mol_of_atoms": 0.55, "density_g_per_cm3": 5.1, "volume_Å3_per_atom": 19.22, "magnetic_order": "none", "dimensions_of_bonding": 3, "is_polar": false, "nearest_neighbours_Å": {"Zn–Si": 2.46, "Zn–Ga": 2.57, "Sr–Si": 3.24}, "neighbours": {"Sr": "6 Si (4 at 3.24 and 2 at 3.44 Å), 8 Zn (4 at 3.25 and 4 at 3.37 Å) and 2 Ga at 3.44 Å [1 more Si at 4.02 Å]", "Zn1 and Zn2": "4 Si at 2.55 Å, 4 Zn at 3.01 Å and 4 Sr at 3.37 Å", "Zn3": "3 Si (1 at 2.46 and 2 at 2.57 Å), 2 Ga at 2.57 Å and 4 Sr at 3.25 Å", "Ga": "4 Zn at 2.57 Å, 4 Si at 3.01 Å and 4 Sr at 3.44 Å [distorted cuboctahedron]", "Si1": "4 Zn at 2.57 Å, 4 Ga at 3.01 Å and 4 Sr at 3.44 Å [distorted cuboctahedron]", "Si2": "5 Zn (1 at 2.46 and 4 at 2.55 Å) and 4 Sr at 3.24 Å"}, "lowest_mixture_of_other_formulas": [{"formula": "SrZn2Si2", "space_group": "I4/mmm", "share_of_atoms": 0.5, "formation_energy_eV_per_atom": -0.361, "structure_is_by_analogy": true}, {"formula": "SrZn2GaSi", "space_group": "I4mm", "share_of_atoms": 0.5, "formation_energy_eV_per_atom": -0.403, "structure_is_from": "OQMD"}], "energy_above_that_mixture_meV_per_atom": 19}, "structure": {"cell": {"a": 4.251, "c": 10.634}, "sites": [["Sr", "2g", 0, 0.5, 0.246], ["Zn", "1a", 0, 0, 0], ["Zn", "1b", 0.5, 0.5, 0], ["Zn", "2g", 0, 0.5, 0.6366], ["Ga", "1c", 0.5, 0.5, 0.5], ["Si", "1d", 0, 0, 0.5], ["Si", "2g", 0, 0.5, 0.8677]], "relaxed_in": "r²SCAN", "before_relaxation": {"source": "a calculated one from the Alexandria database", "space_group": "P-4m2", "cell": {"a": 4.292, "c": 10.699}, "sites": [["Sr", "2g", 0, 0.5, 0.2462], ["Zn", "1a", 0, 0, 0], ["Zn", "1b", 0.5, 0.5, 0], ["Zn", "2g", 0, 0.5, 0.6361], ["Ga", "1c", 0.5, 0.5, 0.5], ["Si", "1d", 0, 0, 0.5], ["Si", "2g", 0, 0.5, 0.8676]]}}, "notes_on_the_results": {"notes": ["No lower state came from starting with parallel spins."]}, "run_times": {"relaxation_and_ground_state": ["The learned potential PET-MAD, first guess at the structure, which DFT may not use (10 atoms): 10 s on 4 vCPUs (Intel Xeon).", "r²SCAN single point, 5 runs (10 atoms): from 10 s (192 k-points, light settings) to 20 s (432 k-points) on 4 vCPUs (AMD EPYC), summing to 80 s.", "r²SCAN relaxation (10 atoms, 196 k-points, 6 steps): 23 s on 4 vCPUs (AMD EPYC).", "r²SCAN relaxation (10 atoms, 432 k-points, 5 steps): 12 s on 16 vCPUs (AMD EPYC).", "r²SCAN single point with band energies (10 atoms, 256 k-points, bands at 115 k-points): 13 s on 16 vCPUs (AMD EPYC).", "Together these used 14 vCPU-minutes."]}}